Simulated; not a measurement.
{"material": "CuAl on Si(001)", "family": "metallic compounds on silicon and germanium", "design": {"semiconductor": "Si", "face": "(001)", "contact": "CuAl"}, "name": "CuAl on Si(001)", "semiconductor": "Si", "semiconductor_face": "(001)", "contact": "CuAl", "contact_structure": "relaxed from COD 9017528", "contact_space_group": "C2/m", "spin": "none, so any magnetic order is left out", "terminating_element": null, "segregated_element": null, "method": "Periodic cells of alternating semiconductor and contact, each with two interfaces and its own orientation of the contact, which takes the strain. The learned potential PET-MAD chose each cell's endings and arrangement. Our DFT code then relaxed all but the semiconductor's middle in r²SCAN (PAW, 480 eV). A barrier joins r²SCAN's Fermi level to the bulk's HSE06 band edges through the electrostatic potential in that middle, with spin–orbit coupling in the valence edge. It and the interface energy are means of the cell's two interfaces. The interface energy is against the bulk semiconductor and the strained contact, whose strain energy is the learned potential's, at the chemical potentials given, which are in the middle of any range that is left free, and against the pure element for any added atoms. That with no reservoir has each cell at the potentials that favour it least, of those that the two crystals allow. A relaxation has settled once its forces are under 0.12 eV/Å and the next step promises under 0.03 eV, or once they are under 0.35 eV/Å and two steps have gained under 0.03 eV.", "check_against_measurements": {"summary": "This method failed its comparison with measurements on such contacts. Against published barriers of 12 compound contacts on Si and Ge, half of them sputtered nitrides and most with one reading, it was 0.30 eV off (root mean square). The difference between two contacts was 0.36 eV off, which is worse than the 0.26 eV of predicting none, and had the right sign in only 7 of 18 pairs that differ by 0.2 eV or more. Three of the nitrides, including the worst miss, had an amorphous layer at the interface, which the calculation lacks, but it fails without them too. SiGe and interface energies are unchecked. So these values are this method's, and aren't known to be a real contact's.", "properties": {}}, "notes": ["every interface is clean and at 0 K; the search lets the outer 3 to 4 Å of each crystal mix, which for a reactive metal can take up most or all of the contact, as that may be only 11 Å thick", "the search is short and can miss the lowest arrangement, and the barriers have no image lowering or band bending", "the k-mesh is shifted to leave out the zone's centre, so states at a band's very edge aren't sampled; a negative barrier means that the Fermi level lies in the band, and its size is rough", "VASP supplied the band edges' small steps from the k-mesh to the true extrema, and the spin–orbit shift"], "electron_barrier_eV": 0.59, "hole_barrier_eV": 0.53, "hse06_band_gap_eV": 1.12, "interface_energy_J_per_m2": 1.18, "interface_energy_with_no_reservoir_J_per_m2": 1.27, "values_are": "means over the cells", "cells_without_a_result": 0, "barrier_standard_error_eV": 0.1, "barrier_standard_error_is": "from the 0.14 eV by which such a contact's cells usually scatter", "chemical_potentials_against_the_elements_eV": {"Si": 0.0, "Cu": -0.24, "Al": -0.24}, "cells": [{"contact_face": "(001)", "contact_strains_percent": [1.5, -0.3], "area_angstrom2": 74.0, "formula": "Al30Cu31Si90", "electron_barrier_eV": 0.68, "hole_barrier_eV": 0.44, "interface_energy_J_per_m2": 1.15, "k_mesh": [4, 4, 1], "largest_force_eV_per_angstrom": 0.058, "relaxation_settled": true, "thickest_mixed_layer_angstrom": 0.0, "contact_atoms": 61, "contact_atoms_over_3.6_angstrom_from_the_semiconductors": 37, "structure_from_the_learned_potential": {"lattice_angstrom": [[3.846, 7.693, 0.0], [-7.693, 3.846, 0.0], [1.261, 3.099, 36.012]], "species": ["Cu", "Cu", "Cu", "Al", "Al", "Al", "Cu", "Cu", "Cu", "Cu", "Cu", "Cu", "Al", "Al", "Al", "Al", "Al", "Al", "Cu", "Cu", "Si", "Si", "Si", "Si", "Si", "Si", "Si", "Si", "Si", "Si", "Si", "Si", "Si", "Si", "Si", "Si", "Si", "Si", "Si", "Si", "Si", "Si", "Si", "Si", "Si", "Si", "Si", "Si", "Si", "Si", "Si", "Si", "Si", "Si", "Si", "Si", "Si", "Si", "Si", "Si", "Si", "Si", "Si", "Si", "Si", "Si", "Si", "Si", "Si", "Si", "Si", "Si", "Si", "Si", "Si", "Si", "Si", "Si", "Si", "Si", "Si", "Si", "Si", "Si", "Si", "Si", "Si", "Si", "Si", "Si", "Si", "Si", "Si", "Si", "Si", "Si", "Si", "Si", "Si", "Si", "Si", "Si", "Si", "Si", "Si", "Si", "Si", "Si", "Si", "Si", "Cu", "Cu", "Al", "Al", "Al", "Al", "Al", "Al", "Cu", "Cu", "Cu", "Cu", "Cu", "Cu", "Al", "Al", "Al", "Cu", "Cu", "Cu", "Cu", "Cu", "Cu", "Al", "Al", "Al", "Al", "Al", "Al", "Cu", "Cu", "Cu", "Al", "Al", "Al", "Al", "Al", "Al", "Cu", "Cu", "Cu"], "cartesian_positions_angstrom": [[1.446, 8.527, -15.478], [-2.39, 7.265, -15.475], [-6.245, 5.987, -15.432], [-3.834, 5.226, -15.217], [0.007, 0.066, -15.169], [0.01, 6.491, -15.139], [-1.455, 4.46, -14.984], [-5.295, 3.102, -14.986], [2.373, 5.7, -14.888], [-0.687, 2.071, -14.014], [-0.708, 8.484, -13.933], [-4.467, 7.157, -13.863], [-3.06, 2.812, -13.854], [0.796, 4.111, -13.833], [-3.135, 9.199, -13.822], [1.862, 7.601, -13.156], [-5.724, 5.028, -13.173], [-2.09, 6.441, -13.093], [-1.391, 4.071, -12.558], [-5.329, 2.74, -12.481], [-7.561, 3.87, -11.749], [-0.159, 7.665, -11.681], [-4.552, 7.651, -11.557], [-3.509, 3.928, -11.525], [0.654, 3.858, -11.31], [-3.889, 9.625, -10.325], [-0.053, 9.606, -10.278], [0.065, 1.857, -10.212], [0.025, 5.825, -10.185], [-3.888, 5.818, -10.178], [-1.925, 1.923, -8.916], [-1.968, 9.594, -8.904], [-1.928, 5.8, -8.864], [1.947, 5.853, -8.832], [-5.768, 5.703, -8.777], [-1.931, 3.849, -7.528], [1.927, 3.863, -7.506], [-1.922, 7.704, -7.488], [1.941, 7.746, -7.465], [-5.775, 3.786, -7.459], [0.003, 7.703, -6.123], [-3.836, 3.83, -6.127], [-3.849, 7.695, -6.128], [-7.687, 3.848, -6.101], [-0.004, 3.85, -6.144], [0.0, 9.616, -4.76], [-3.846, 5.77, -4.76], [-3.846, 9.616, -4.76], [0.0, 1.923, -4.76], [0.0, 5.77, -4.76], [1.923, 5.77, -3.4], [-1.923, 1.923, -3.4], [-1.923, 5.77, -3.4], [-1.923, 9.616, -3.4], [-5.77, 5.77, -3.4], [1.923, 7.693, -2.04], [-1.923, 3.846, -2.04], [-1.923, 7.693, -2.04], [-5.77, 3.846, -2.04], [-5.77, 7.693, -2.04], [-3.846, 7.693, -0.68], [-7.693, 3.846, -0.68], [0.0, 3.846, -0.68], [0.0, 7.693, -0.68], [-3.846, 3.846, -0.68], [-3.846, 9.616, 0.68], [0.0, 1.923, 0.68], [0.0, 5.77, 0.68], [0.0, 9.616, 0.68], [-3.846, 5.77, 0.68], [-1.923, 5.77, 2.04], [-1.923, 9.616, 2.04], [-5.77, 5.77, 2.04], [1.923, 5.77, 2.04], [-1.923, 1.923, 2.04], [-1.923, 7.693, 3.4], [-5.77, 3.846, 3.4], [-5.77, 7.693, 3.4], [1.923, 7.693, 3.4], [-1.923, 3.846, 3.4], [0.0, 3.846, 4.76], [0.0, 7.693, 4.76], [-3.846, 3.846, 4.76], [-3.846, 7.693, 4.76], [-3.846, 11.539, 4.76], [-0.004, 5.759, 6.123], [0.004, 9.612, 6.144], [-3.85, 5.768, 6.101], [-3.845, 9.613, 6.128], [-0.01, 1.939, 6.127], [-5.764, 5.832, 7.457], [-1.94, 5.719, 7.468], [1.92, 5.757, 7.489], [-1.927, 9.598, 7.506], [-1.916, 1.919, 7.53], [-5.771, 3.914, 8.773], [-1.943, 7.61, 8.837], [1.93, 7.658, 8.865], [-5.726, 7.712, 8.905], [-1.923, 3.845, 8.916], [-3.801, 11.485, 10.176], [-0.02, 7.633, 10.191], [-3.914, 3.908, 10.209], [0.05, 3.851, 10.278], [-3.804, 7.678, 10.324], [-0.658, 9.601, 11.308], [-0.341, 1.833, 11.519], [-3.142, 9.652, 11.558], [0.152, 5.788, 11.684], [-3.986, 5.739, 11.747], [1.477, 3.006, 12.484], [-2.462, 1.674, 12.554], [2.092, 7.003, 13.095], [-5.818, 4.564, 13.169], [-1.872, 5.851, 13.151], [-4.557, 8.089, 13.81], [-0.796, 9.332, 13.831], [-0.788, 2.939, 13.85], [-3.23, 10.13, 13.863], [0.711, 4.962, 13.93], [-3.164, 3.682, 14.006], [-2.376, 7.747, 14.888], [-2.392, 1.289, 14.979], [-6.246, 6.495, 14.985], [-0.011, 6.952, 15.134], [-3.853, 5.685, 15.164], [-0.009, 0.524, 15.211], [-5.294, 3.607, 15.429], [-1.447, 4.917, 15.47], [2.39, 6.179, 15.475], [-4.482, 7.625, 16.458], [-0.647, 8.901, 16.455], [-0.658, 2.492, 16.457], [-3.052, 3.275, 16.65], [0.802, 4.57, 16.65], [-3.047, 9.682, 16.622], [1.764, 8.024, 17.184], [-5.931, 5.478, 17.176], [-2.062, 6.784, 17.166], [-5.149, 3.146, 17.993], [-1.293, 4.424, 18.004], [2.562, 5.702, 18.018], [-0.505, 8.516, 18.824], [-0.527, 2.063, 18.842], [-4.354, 7.213, 18.831], [0.468, 5.572, 19.356], [-3.385, 10.708, 19.389], [-3.387, 4.278, 19.359], [-5.797, 5.073, 19.55], [-1.929, 6.357, 19.552], [1.908, 7.641, 19.557]]}, "structure_relaxed_in_r2scan": {"lattice_angstrom": [[3.846, 7.693, 0.0], [-7.693, 3.846, 0.0], [1.251, 3.125, 36.103]], "species": ["Cu", "Cu", "Cu", "Al", "Al", "Al", "Cu", "Cu", "Cu", "Cu", "Cu", "Cu", "Al", "Al", "Al", "Al", "Al", "Al", "Cu", "Cu", "Si", "Si", "Si", "Si", "Si", "Si", "Si", "Si", "Si", "Si", "Si", "Si", "Si", "Si", "Si", "Si", "Si", "Si", "Si", "Si", "Si", "Si", "Si", "Si", "Si", "Si", "Si", "Si", "Si", "Si", "Si", "Si", "Si", "Si", "Si", "Si", "Si", "Si", "Si", "Si", "Si", "Si", "Si", "Si", "Si", "Si", "Si", "Si", "Si", "Si", "Si", "Si", "Si", "Si", "Si", "Si", "Si", "Si", "Si", "Si", "Si", "Si", "Si", "Si", "Si", "Si", "Si", "Si", "Si", "Si", "Si", "Si", "Si", "Si", "Si", "Si", "Si", "Si", "Si", "Si", "Si", "Si", "Si", "Si", "Si", "Si", "Si", "Si", "Si", "Si", "Cu", "Cu", "Al", "Al", "Al", "Al", "Al", "Al", "Cu", "Cu", "Cu", "Cu", "Cu", "Cu", "Al", "Al", "Al", "Cu", "Cu", "Cu", "Cu", "Cu", "Cu", "Al", "Al", "Al", "Al", "Al", "Al", "Cu", "Cu", "Cu", "Al", "Al", "Al", "Al", "Al", "Al", "Cu", "Cu", "Cu"], "cartesian_positions_angstrom": [[1.448, 8.521, -15.535], [-2.39, 7.279, -15.509], [-6.243, 5.996, -15.486], [-3.824, 5.235, -15.226], [0.004, 0.057, -15.232], [0.01, 6.468, -15.158], [-1.437, 4.418, -15.008], [-5.287, 3.095, -15.029], [2.374, 5.688, -14.885], [-0.698, 2.075, -14.078], [-0.702, 8.483, -13.917], [-4.45, 7.172, -13.838], [-3.075, 2.812, -13.871], [0.787, 4.098, -13.819], [-3.114, 9.216, -13.853], [1.872, 7.599, -13.163], [-5.74, 5.067, -13.223], [-2.091, 6.423, -13.118], [-1.405, 4.05, -12.579], [-5.352, 2.826, -12.508], [-7.551, 3.876, -11.72], [-0.162, 7.648, -11.662], [-4.584, 7.643, -11.52], [-3.486, 3.905, -11.492], [0.622, 3.875, -11.275], [-3.912, 9.621, -10.298], [-0.043, 9.588, -10.262], [0.066, 1.861, -10.188], [0.039, 5.837, -10.148], [-3.913, 5.797, -10.163], [-1.925, 1.912, -8.895], [-1.969, 9.593, -8.9], [-1.938, 5.795, -8.858], [1.948, 5.855, -8.795], [-5.778, 5.706, -8.748], [-1.934, 3.845, -7.526], [1.924, 3.862, -7.491], [-1.926, 7.701, -7.489], [1.947, 7.744, -7.443], [-5.78, 3.78, -7.451], [-0.001, 7.703, -6.121], [-3.837, 3.831, -6.126], [-3.85, 7.695, -6.123], [-7.685, 3.848, -6.092], [-0.01, 3.849, -6.139], [0.0, 9.616, -4.76], [-3.846, 5.77, -4.76], [-3.846, 9.616, -4.76], [0.0, 1.923, -4.76], [0.0, 5.77, -4.76], [1.923, 5.77, -3.4], [-1.923, 1.923, -3.4], [-1.923, 5.77, -3.4], [-1.923, 9.616, -3.4], [-5.77, 5.77, -3.4], [1.923, 7.693, -2.04], [-1.923, 3.846, -2.04], [-1.923, 7.693, -2.04], [-5.77, 3.846, -2.04], [-5.77, 7.693, -2.04], [-3.846, 7.693, -0.68], [-7.693, 3.846, -0.68], [0.0, 3.846, -0.68], [0.0, 7.693, -0.68], [-3.846, 3.846, -0.68], [-3.846, 9.616, 0.68], [0.0, 1.923, 0.68], [0.0, 5.77, 0.68], [0.0, 9.616, 0.68], [-3.846, 5.77, 0.68], [-1.923, 5.77, 2.04], [-1.923, 9.616, 2.04], [-5.77, 5.77, 2.04], [1.923, 5.77, 2.04], [-1.923, 1.923, 2.04], [-1.923, 7.693, 3.4], [-5.77, 3.846, 3.4], [-5.77, 7.693, 3.4], [1.923, 7.693, 3.4], [-1.923, 3.846, 3.4], [0.0, 3.846, 4.76], [0.0, 7.693, 4.76], [-3.846, 3.846, 4.76], [-3.846, 7.693, 4.76], [-3.846, 11.539, 4.76], [0.0, 5.759, 6.119], [0.009, 9.613, 6.137], [-3.855, 5.767, 6.09], [-3.843, 9.613, 6.122], [-0.01, 1.938, 6.124], [-5.76, 5.834, 7.447], [-1.948, 5.716, 7.44], [1.925, 5.759, 7.485], [-1.924, 9.599, 7.488], [-1.914, 1.922, 7.523], [-5.761, 3.908, 8.742], [-1.946, 7.605, 8.79], [1.937, 7.664, 8.853], [-5.724, 7.714, 8.894], [-1.922, 3.855, 8.89], [-3.781, 11.505, 10.154], [-0.038, 7.622, 10.143], [-3.913, 3.905, 10.181], [0.043, 3.87, 10.254], [-3.781, 7.683, 10.288], [-0.625, 9.586, 11.267], [-0.364, 1.858, 11.476], [-3.112, 9.658, 11.51], [0.16, 5.808, 11.653], [-3.99, 5.736, 11.71], [1.506, 2.921, 12.496], [-2.441, 1.7, 12.562], [2.093, 7.019, 13.105], [-5.798, 4.526, 13.209], [-1.873, 5.849, 13.148], [-4.578, 8.07, 13.835], [-0.786, 9.343, 13.808], [-0.77, 2.936, 13.855], [-3.242, 10.115, 13.829], [0.705, 4.957, 13.904], [-3.149, 3.673, 14.057], [-2.373, 7.753, 14.868], [-2.407, 1.326, 14.987], [-6.25, 6.498, 15.013], [-0.008, 6.97, 15.141], [-3.848, 5.688, 15.214], [-0.02, 0.511, 15.209], [-5.294, 3.595, 15.468], [-1.446, 4.917, 15.514], [2.392, 6.16, 15.493], [-4.483, 7.63, 16.499], [-0.652, 8.904, 16.5], [-0.655, 2.488, 16.492], [-3.047, 3.264, 16.705], [0.802, 4.567, 16.67], [-3.054, 9.689, 16.644], [1.767, 8.038, 17.202], [-5.938, 5.482, 17.212], [-2.069, 6.813, 17.194], [-5.147, 3.145, 18.037], [-1.296, 4.433, 18.039], [2.555, 5.721, 18.043], [-0.513, 8.522, 18.879], [-0.523, 2.054, 18.887], [-4.348, 7.23, 18.868], [0.455, 5.604, 19.373], [-3.384, 10.718, 19.435], [-3.395, 4.302, 19.409], [-5.802, 5.085, 19.581], [-1.938, 6.38, 19.589], [1.906, 7.658, 19.58]]}}, {"contact_face": "(20-1)", "contact_strains_percent": [1.6, -0.3], "area_angstrom2": 74.0, "formula": "Al37Cu43Si83", "electron_barrier_eV": 0.5, "hole_barrier_eV": 0.62, "interface_energy_J_per_m2": 1.21, "k_mesh": [4, 4, 1], "largest_force_eV_per_angstrom": 0.045, "relaxation_settled": true, "thickest_mixed_layer_angstrom": 0.3, "contact_atoms": 80, "contact_atoms_over_3.6_angstrom_from_the_semiconductors": 52, "structure_from_the_learned_potential": {"lattice_angstrom": [[3.846, 7.693, 0.0], [-7.693, 3.846, 0.0], [1.418, -2.254, 37.193]], "species": ["Cu", "Cu", "Cu", "Cu", "Cu", "Cu", "Cu", "Al", "Cu", "Al", "Al", "Al", "Cu", "Al", "Al", "Cu", "Cu", "Cu", "Cu", "Cu", "Cu", "Si", "Al", "Si", "Si", "Si", "Si", "Si", "Si", "Si", "Si", "Si", "Si", "Si", "Si", "Si", "Si", "Si", "Si", "Si", "Si", "Si", "Si", "Si", "Si", "Si", "Si", "Si", "Si", "Si", "Si", "Si", "Si", "Si", "Si", "Si", "Si", "Si", "Si", "Si", "Si", "Si", "Si", "Si", "Si", "Si", "Si", "Si", "Si", "Si", "Si", "Si", "Si", "Si", "Si", "Si", "Si", "Si", "Si", "Si", "Si", "Si", "Si", "Si", "Si", "Si", "Si", "Si", "Si", "Si", "Si", "Si", "Si", "Si", "Si", "Si", "Si", "Si", "Si", "Si", "Si", "Si", "Si", "Si", "Si", "Cu", "Cu", "Cu", "Cu", "Cu", "Al", "Al", "Al", "Al", "Al", "Cu", "Cu", "Al", "Cu", "Cu", "Cu", "Cu", "Cu", "Cu", "Al", "Al", "Al", "Al", "Al", "Al", "Al", "Al", "Al", "Cu", "Cu", "Cu", "Cu", "Cu", "Cu", "Al", "Al", "Al", "Cu", "Cu", "Cu", "Al", "Al", "Al", "Cu", "Cu", "Cu", "Cu", "Cu", "Cu", "Al", "Al", "Al", "Al", "Al", "Al", "Al", "Al", "Al"], "cartesian_positions_angstrom": [[-3.587, 3.264, -13.895], [1.712, 6.757, -13.819], [-2.131, 5.476, -13.895], [-6.055, 4.143, -13.826], [-3.581, 9.677, -13.808], [0.263, 4.511, -13.922], [-2.789, 7.564, -12.611], [-0.403, 6.804, -12.578], [0.931, 2.386, -12.619], [-5.234, 8.134, -12.771], [-4.292, 5.541, -12.702], [-1.433, 3.174, -12.548], [-2.926, 1.189, -12.493], [-0.471, 0.339, -12.356], [-1.52, 9.713, -12.314], [1.969, 6.246, -11.334], [-3.578, 3.461, -11.304], [-1.958, 5.388, -11.293], [-5.873, 4.377, -11.144], [0.347, 4.364, -11.275], [-3.809, 10.87, -9.957], [0.086, 2.066, -10.29], [-3.784, 8.499, -10.505], [0.06, 8.907, -10.172], [-3.934, 5.952, -10.112], [-0.101, 6.421, -9.972], [1.965, 5.853, -8.919], [-1.93, 9.56, -8.986], [-1.872, 1.883, -8.94], [-5.814, 5.757, -8.764], [-2.005, 5.78, -8.744], [1.995, 7.723, -7.47], [1.911, 3.908, -7.514], [-5.759, 3.773, -7.512], [-1.975, 7.743, -7.44], [-1.924, 3.793, -7.519], [0.008, 7.701, -6.135], [-3.834, 3.829, -6.135], [-3.885, 7.711, -6.105], [-7.65, 3.834, -6.105], [-0.008, 3.852, -6.139], [0.0, 9.616, -4.76], [-3.846, 5.77, -4.76], [-3.846, 9.616, -4.76], [0.0, 1.923, -4.76], [0.0, 5.77, -4.76], [1.923, 5.77, -3.4], [-1.923, 1.923, -3.4], [-1.923, 5.77, -3.4], [-1.923, 9.616, -3.4], [-5.77, 5.77, -3.4], [1.923, 7.693, -2.04], [-1.923, 3.846, -2.04], [-1.923, 7.693, -2.04], [-5.77, 3.846, -2.04], [-5.77, 7.693, -2.04], [-3.846, 7.693, -0.68], [-7.693, 3.846, -0.68], [0.0, 3.846, -0.68], [0.0, 7.693, -0.68], [-3.846, 3.846, -0.68], [-3.846, 9.616, 0.68], [0.0, 1.923, 0.68], [0.0, 5.77, 0.68], [0.0, 9.616, 0.68], [-3.846, 5.77, 0.68], [-1.923, 5.77, 2.04], [-1.923, 9.616, 2.04], [-5.77, 5.77, 2.04], [1.923, 5.77, 2.04], [-1.923, 1.923, 2.04], [-1.923, 7.693, 3.4], [-5.77, 3.846, 3.4], [-5.77, 7.693, 3.4], [1.923, 7.693, 3.4], [-1.923, 3.846, 3.4], [0.0, 3.846, 4.76], [0.0, 7.693, 4.76], [-3.846, 3.846, 4.76], [-3.846, 7.693, 4.76], [-3.846, 11.539, 4.76], [-0.02, 5.779, 6.121], [0.009, 9.602, 6.123], [-3.822, 5.778, 6.112], [-3.85, 9.616, 6.143], [-0.019, 1.918, 6.125], [-5.757, 5.785, 7.427], [1.885, 5.866, 7.486], [-1.9, 9.522, 7.488], [-1.922, 5.749, 7.519], [-1.935, 1.909, 7.526], [-5.741, 3.814, 8.716], [1.903, 3.908, 8.739], [-1.969, 3.828, 8.887], [-1.855, 7.62, 8.957], [1.838, 7.734, 8.984], [-7.621, 3.852, 10.07], [-3.906, 7.767, 10.108], [0.024, 3.84, 10.161], [-3.934, 3.703, 10.215], [-0.03, 7.769, 10.531], [-4.574, 5.861, 11.32], [0.702, 1.835, 11.359], [-3.274, 9.705, 11.392], [0.475, 5.663, 11.748], [-0.806, 9.69, 11.851], [-4.983, 8.406, 12.349], [-3.252, 4.105, 12.378], [-0.68, 3.562, 12.424], [-0.066, 7.625, 13.187], [2.437, 6.835, 13.278], [-2.449, 1.956, 13.38], [-5.457, 4.19, 13.463], [-2.482, 8.41, 13.459], [-1.592, 5.648, 13.468], [-0.101, 1.206, 13.517], [-3.926, 6.322, 13.555], [1.417, 3.038, 13.916], [-0.769, 9.741, 14.701], [0.64, 5.507, 14.593], [-4.613, 8.462, 14.837], [-3.259, 10.675, 14.867], [-3.24, 4.259, 14.876], [-0.824, 3.314, 14.888], [-0.109, 1.322, 16.062], [-4.005, 6.436, 16.074], [-0.115, 7.685, 15.907], [2.391, 6.418, 16.237], [-5.229, 3.816, 16.303], [-1.358, 5.177, 16.255], [1.145, 3.893, 16.584], [-2.655, 8.935, 16.475], [-2.674, 2.516, 16.492], [1.836, 8.212, 17.719], [-5.851, 5.657, 17.753], [-1.991, 6.953, 17.715], [-3.405, 11.13, 17.731], [-3.396, 4.738, 17.756], [0.432, 6.06, 17.804], [-0.315, 1.864, 19.02], [-4.16, 7.014, 19.007], [-0.313, 8.304, 19.036], [-2.699, 9.036, 19.044], [-2.696, 2.618, 19.03], [1.144, 3.903, 19.097], [2.606, 5.935, 19.097], [-5.083, 3.369, 19.102], [-1.233, 4.649, 19.089], [1.844, 8.192, 20.364], [-5.84, 5.637, 20.367], [-1.986, 6.924, 20.33], [-3.395, 11.113, 20.391], [-3.392, 4.713, 20.381], [0.452, 6.002, 20.409], [1.129, 4.001, 21.629], [-2.72, 9.11, 21.631], [-2.75, 2.675, 21.575], [-0.162, 1.394, 21.827], [-3.998, 6.585, 21.788], [-0.167, 7.764, 21.906], [2.422, 6.511, 22.13], [-5.262, 3.925, 22.068], [-1.477, 5.211, 22.06]]}, "structure_relaxed_in_r2scan": {"lattice_angstrom": [[3.846, 7.693, 0.0], [-7.693, 3.846, 0.0], [1.466, -2.332, 37.287]], "species": ["Cu", "Cu", "Cu", "Cu", "Cu", "Cu", "Cu", "Al", "Cu", "Al", "Al", "Al", "Cu", "Al", "Al", "Cu", "Cu", "Cu", "Cu", "Cu", "Cu", "Si", "Al", "Si", "Si", "Si", "Si", "Si", "Si", "Si", "Si", "Si", "Si", "Si", "Si", "Si", "Si", "Si", "Si", "Si", "Si", "Si", "Si", "Si", "Si", "Si", "Si", "Si", "Si", "Si", "Si", "Si", "Si", "Si", "Si", "Si", "Si", "Si", "Si", "Si", "Si", "Si", "Si", "Si", "Si", "Si", "Si", "Si", "Si", "Si", "Si", "Si", "Si", "Si", "Si", "Si", "Si", "Si", "Si", "Si", "Si", "Si", "Si", "Si", "Si", "Si", "Si", "Si", "Si", "Si", "Si", "Si", "Si", "Si", "Si", "Si", "Si", "Si", "Si", "Si", "Si", "Si", "Si", "Si", "Si", "Cu", "Cu", "Cu", "Cu", "Cu", "Al", "Al", "Al", "Al", "Al", "Cu", "Cu", "Al", "Cu", "Cu", "Cu", "Cu", "Cu", "Cu", "Al", "Al", "Al", "Al", "Al", "Al", "Al", "Al", "Al", "Cu", "Cu", "Cu", "Cu", "Cu", "Cu", "Al", "Al", "Al", "Cu", "Cu", "Cu", "Al", "Al", "Al", "Cu", "Cu", "Cu", "Cu", "Cu", "Cu", "Al", "Al", "Al", "Al", "Al", "Al", "Al", "Al", "Al"], "cartesian_positions_angstrom": [[-3.611, 3.284, -13.916], [1.688, 6.802, -13.851], [-2.152, 5.523, -13.938], [-6.086, 4.184, -13.879], [-3.595, 9.7, -13.82], [0.243, 4.521, -13.942], [-2.77, 7.601, -12.661], [-0.401, 6.774, -12.57], [0.909, 2.395, -12.649], [-5.258, 8.156, -12.783], [-4.295, 5.549, -12.693], [-1.458, 3.191, -12.581], [-2.956, 1.206, -12.5], [-0.48, 0.352, -12.339], [-1.556, 9.764, -12.318], [1.951, 6.241, -11.335], [-3.586, 3.445, -11.327], [-1.985, 5.392, -11.305], [-5.886, 4.384, -11.18], [0.321, 4.376, -11.304], [-3.8, 10.844, -9.965], [0.107, 2.06, -10.282], [-3.804, 8.461, -10.528], [0.06, 8.917, -10.143], [-3.969, 5.926, -10.105], [-0.1, 6.452, -9.972], [1.946, 5.859, -8.913], [-1.939, 9.54, -8.983], [-1.846, 1.865, -8.92], [-5.828, 5.744, -8.729], [-2.009, 5.767, -8.749], [2.003, 7.716, -7.447], [1.919, 3.907, -7.505], [-5.757, 3.755, -7.494], [-1.974, 7.726, -7.441], [-1.915, 3.781, -7.518], [0.008, 7.696, -6.137], [-3.832, 3.828, -6.134], [-3.88, 7.711, -6.101], [-7.648, 3.828, -6.092], [-0.004, 3.855, -6.135], [0.0, 9.616, -4.76], [-3.846, 5.77, -4.76], [-3.846, 9.616, -4.76], [0.0, 1.923, -4.76], [0.0, 5.77, -4.76], [1.923, 5.77, -3.4], [-1.923, 1.923, -3.4], [-1.923, 5.77, -3.4], [-1.923, 9.616, -3.4], [-5.77, 5.77, -3.4], [1.923, 7.693, -2.04], [-1.923, 3.846, -2.04], [-1.923, 7.693, -2.04], [-5.77, 3.846, -2.04], [-5.77, 7.693, -2.04], [-3.846, 7.693, -0.68], [-7.693, 3.846, -0.68], [0.0, 3.846, -0.68], [0.0, 7.693, -0.68], [-3.846, 3.846, -0.68], [-3.846, 9.616, 0.68], [0.0, 1.923, 0.68], [0.0, 5.77, 0.68], [0.0, 9.616, 0.68], [-3.846, 5.77, 0.68], [-1.923, 5.77, 2.04], [-1.923, 9.616, 2.04], [-5.77, 5.77, 2.04], [1.923, 5.77, 2.04], [-1.923, 1.923, 2.04], [-1.923, 7.693, 3.4], [-5.77, 3.846, 3.4], [-5.77, 7.693, 3.4], [1.923, 7.693, 3.4], [-1.923, 3.846, 3.4], [0.0, 3.846, 4.76], [0.0, 7.693, 4.76], [-3.846, 3.846, 4.76], [-3.846, 7.693, 4.76], [-3.846, 11.539, 4.76], [-0.024, 5.778, 6.11], [0.005, 9.604, 6.119], [-3.831, 5.78, 6.11], [-3.855, 9.618, 6.142], [-0.021, 1.916, 6.121], [-5.765, 5.789, 7.427], [1.872, 5.869, 7.475], [-1.903, 9.532, 7.487], [-1.927, 5.75, 7.5], [-1.937, 1.908, 7.512], [-5.75, 3.826, 8.718], [1.885, 3.917, 8.728], [-1.984, 3.828, 8.868], [-1.854, 7.618, 8.933], [1.818, 7.736, 8.968], [-7.645, 3.865, 10.059], [-3.908, 7.782, 10.06], [-0.0, 3.829, 10.142], [-3.939, 3.723, 10.21], [-0.042, 7.765, 10.52], [-4.595, 5.897, 11.29], [0.697, 1.837, 11.351], [-3.256, 9.704, 11.336], [0.519, 5.655, 11.727], [-0.807, 9.712, 11.838], [-4.952, 8.402, 12.324], [-3.25, 4.157, 12.352], [-0.682, 3.582, 12.411], [-0.052, 7.644, 13.139], [2.486, 6.843, 13.236], [-2.462, 2.014, 13.346], [-5.48, 4.153, 13.398], [-2.5, 8.458, 13.435], [-1.591, 5.662, 13.463], [-0.112, 1.24, 13.524], [-3.93, 6.334, 13.548], [1.414, 3.081, 13.843], [-0.772, 9.74, 14.698], [0.653, 5.536, 14.505], [-4.61, 8.46, 14.849], [-3.262, 10.71, 14.868], [-3.251, 4.277, 14.855], [-0.81, 3.315, 14.896], [-0.09, 1.349, 16.082], [-4.003, 6.438, 16.081], [-0.122, 7.677, 15.906], [2.383, 6.426, 16.225], [-5.228, 3.846, 16.294], [-1.348, 5.164, 16.266], [1.156, 3.905, 16.576], [-2.654, 8.945, 16.468], [-2.676, 2.518, 16.463], [1.834, 8.227, 17.716], [-5.852, 5.671, 17.758], [-1.987, 6.963, 17.717], [-3.401, 11.121, 17.74], [-3.384, 4.732, 17.792], [0.441, 6.05, 17.833], [-0.305, 1.844, 19.068], [-4.153, 6.995, 19.052], [-0.309, 8.285, 19.077], [-2.691, 9.03, 19.058], [-2.698, 2.607, 19.036], [1.161, 3.888, 19.131], [2.616, 5.933, 19.091], [-5.088, 3.38, 19.091], [-1.223, 4.631, 19.099], [1.852, 8.173, 20.368], [-5.83, 5.616, 20.398], [-1.981, 6.898, 20.33], [-3.384, 11.072, 20.429], [-3.374, 4.667, 20.432], [0.477, 5.964, 20.439], [1.142, 3.958, 21.693], [-2.699, 9.07, 21.678], [-2.724, 2.63, 21.63], [-0.158, 1.36, 21.869], [-3.972, 6.541, 21.854], [-0.145, 7.722, 21.957], [2.446, 6.49, 22.182], [-5.262, 3.889, 22.115], [-1.444, 5.178, 22.082]]}}], "notes_on_the_results": {"notes": ["the search could add or remove atoms at the chemical potentials given, as if from a reservoir, and the interface energy includes what that gained; had the two crystals been their only source, with pure elements left over, the same cells would give 1.27 J/m², or less if those elements reacted in turn"]}, "run_times": ["structure search with the learned potential PET-MAD, 4 runs (151 to 216 atoms): 795 to 1,240 s each on 16 vCPUs (AMD EPYC, Intel Xeon).", "r²SCAN relaxation in our DFT code, 2 runs (151 to 163 atoms): 94 to 139 s each on 16 vCPUs (AMD EPYC, Intel Xeon).", "r²SCAN single point in our DFT code (151 atoms): 955 s on 16 vCPUs (Intel Xeon).", "r²SCAN single point in our DFT code (163 atoms): 224 s on 16 vCPUs (Intel Xeon)."]}